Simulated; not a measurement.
{"series": "The ions of SiHₙ(NEt2)2, in the gas", "what_changes": "the number of H ligands, n", "about": "These values are gathered from the members' own records, and the series may have further members that aren't given here. A pair of members is compared in the methods that have both. The methods disagree on it if two put it in opposite orders, each by more than any stated margin, and it's otherwise too close to tell if one is within that margin. Signs are counted likewise. A percentage is null where the mean size is within the margin. Agreement between methods doesn't show that they're right.", "quantities": [{"quantity": "the vertical ionisation energy, in eV", "methods_and_checks": ["Single points in PySCF, in a triple-zeta basis with diffuse functions (quadruple zeta for CCSD(T)), on ωB97X-D3(BJ) structures, with a shared spin–orbit shift and, unless the value is vertical, zero-point energy. A member may never have been made. The check that follows covers only the members that are marked as within it. On 58 measured vertical ionisation energies of main-group molecules (all closed-shell, and mostly halides, hydrides and organics), ωB97M-V is off by a mean of 0.14 eV (1.3%), which passes the limit of 3% that was set beforehand, as do its trends."], "members": [{"member": "Si(NEt2)2", "ωB97M-V": 7.53, "PBE0-D3(BJ)": 7.26, "r²SCAN-D4": 7.09, "B2GP-PLYP-D3(BJ)": 7.4}, {"member": "SiH(NEt2)2", "ωB97M-V": 6.44, "PBE0-D3(BJ)": 6.5, "r²SCAN-D4": 6.44, "B2GP-PLYP-D3(BJ)": 6.41}, {"member": "SiH2(NEt2)2", "ωB97M-V": 7.92, "PBE0-D3(BJ)": 7.51, "r²SCAN-D4": 7.28, "B2GP-PLYP-D3(BJ)": 7.69}], "agreement": {"margin": 0.05, "all methods": {"on_each_member's_sign": {"agree": 3, "disagree": 0}, "on_each_pair's_order": {"agree": 3, "disagree": 0}}, "PBE0-D3(BJ) against ωB97M-V": {"on_each_member's_sign": {"agree": 3, "disagree": 0}, "on_each_pair's_order": {"agree": 3, "disagree": 0}, "mean_difference": -0.207, "mean_absolute_difference_as_percent_of_the_mean_size": 3.4, "mean_absolute_difference_in_changes_between_members_as_percent_of_their_mean_size": 31.8}, "r²SCAN-D4 against ωB97M-V": {"on_each_member's_sign": {"agree": 3, "disagree": 0}, "on_each_pair's_order": {"agree": 3, "disagree": 0}, "mean_difference": -0.36, "mean_absolute_difference_as_percent_of_the_mean_size": 4.9, "mean_absolute_difference_in_changes_between_members_as_percent_of_their_mean_size": 43.2}, "B2GP-PLYP-D3(BJ) against ωB97M-V": {"on_each_member's_sign": {"agree": 3, "disagree": 0}, "on_each_pair's_order": {"agree": 3, "disagree": 0}, "mean_difference": -0.13, "mean_absolute_difference_as_percent_of_the_mean_size": 1.8, "mean_absolute_difference_in_changes_between_members_as_percent_of_their_mean_size": 13.5}}}, {"quantity": "the adiabatic ionisation energy, in eV", "methods_and_checks": ["Single points in PySCF, in a triple-zeta basis with diffuse functions (quadruple zeta for CCSD(T)), on ωB97X-D3(BJ) structures, with a shared spin–orbit shift and, unless the value is vertical, zero-point energy. A member may never have been made. Each ion has the lowest form that any start reached. Other isomers weren't searched for, and may lie lower. The check that follows covers only the members that are marked as within it. On 34 measured adiabatic ionisation energies of main-group molecules (mostly small hydrides, halides and alkyls, and none of Ga, In, Sn or Zn), ωB97M-V is off by a mean of 0.16 eV (1.6%), which passes the limit of 3% that was set beforehand, as do its trends."], "members": [{"member": "Si(NEt2)2", "ωB97M-V": 7.19, "PBE0-D3(BJ)": 6.93, "r²SCAN-D4": 6.83, "B2GP-PLYP-D3(BJ)": 7.04}, {"member": "SiH(NEt2)2", "ωB97M-V": 5.1, "PBE0-D3(BJ)": 5.27, "r²SCAN-D4": 5.3, "B2GP-PLYP-D3(BJ)": 5.1}, {"member": "SiH2(NEt2)2", "ωB97M-V": 7.51, "PBE0-D3(BJ)": 7.3, "r²SCAN-D4": 7.15, "B2GP-PLYP-D3(BJ)": 7.46}], "agreement": {"margin": 0.05, "all methods": {"on_each_member's_sign": {"agree": 3, "disagree": 0}, "on_each_pair's_order": {"agree": 3, "disagree": 0}}, "PBE0-D3(BJ) against ωB97M-V": {"on_each_member's_sign": {"agree": 3, "disagree": 0}, "on_each_pair's_order": {"agree": 3, "disagree": 0}, "mean_difference": -0.1, "mean_absolute_difference_as_percent_of_the_mean_size": 3.2, "mean_absolute_difference_in_changes_between_members_as_percent_of_their_mean_size": 17.8}, "r²SCAN-D4 against ωB97M-V": {"on_each_member's_sign": {"agree": 3, "disagree": 0}, "on_each_pair's_order": {"agree": 3, "disagree": 0}, "mean_difference": -0.173, "mean_absolute_difference_as_percent_of_the_mean_size": 4.6, "mean_absolute_difference_in_changes_between_members_as_percent_of_their_mean_size": 23.2}, "B2GP-PLYP-D3(BJ) against ωB97M-V": {"on_each_member's_sign": {"agree": 3, "disagree": 0}, "on_each_pair's_order": {"agree": 3, "disagree": 0}, "mean_difference": -0.0667, "mean_absolute_difference_as_percent_of_the_mean_size": 1.0, "mean_absolute_difference_in_changes_between_members_as_percent_of_their_mean_size": 6.2}}}, {"quantity": "the peak of the total cross section for ionisation by electrons, in Å²", "methods_and_checks": ["The binary-encounter-Bethe (BEB) model, on PySCF's Hartree–Fock orbitals with its threshold moved to DFT's ionisation energy, or on G₀W₀'s levels from ωB97X-D3(BJ). Both have core potentials beyond Ne. On 13 measured peak cross sections of main-group molecules (etchants, CO2 and halides of Si, Ga, Ge and Sn), BEB on Hartree–Fock's levels is off by a mean of 1.54 Å² (20.6%), and it misses the limits that were set beforehand (20% in values, 50% in their differences, and 85% of those with the right sign). On those 13, BEB on G₀W₀'s levels is off by 22.7%, and misses the limits too. On 7 more (alcohols, oxides of nitrogen and C2H2), which are too few to judge, the two are off by 12.5% and 20.6%, or 16.1% and 19.5% with a rough value for SiMe4."], "members": [{"member": "Si(NEt2)2", "BEB on Hartree–Fock's levels": 28.8, "BEB on G₀W₀'s levels": 32.5}, {"member": "SiH(NEt2)2", "BEB on Hartree–Fock's levels": 29.0, "BEB on G₀W₀'s levels": 32.9}, {"member": "SiH2(NEt2)2", "BEB on Hartree–Fock's levels": 29.1, "BEB on G₀W₀'s levels": 32.8}], "agreement": {"BEB on G₀W₀'s levels against BEB on Hartree–Fock's levels": {"on_each_member's_sign": {"agree": 3, "disagree": 0}, "on_each_pair's_order": {"agree": 2, "disagree": 1}, "mean_difference": 3.77, "mean_absolute_difference_as_percent_of_the_mean_size": 13.0, "mean_absolute_difference_in_changes_between_members_as_percent_of_their_mean_size": 66.7}}}, {"quantity": "the mean static electronic polarisability, in Å³", "methods_and_checks": ["ωB97M-V without its VV10 term, in PySCF, with all electrons in x2c-TZVPPall and diffuse functions. The polarisability is the electronic part alone, from the dipole in small static fields. The check that follows covers only the members that are marked as within it. On 16 measured polarisabilities (of hydrides, halides, three metallocenes and OsO4), ωB97M-V is off by a mean of 0.31 Å³ (3.6%), which passes the limit of 6% that was set beforehand, as do its trends."], "members": [{"member": "Si(NEt2)2", "ωB97M-V": 22.4}, {"member": "SiH(NEt2)2", "ωB97M-V": 22.5}, {"member": "SiH2(NEt2)2", "ωB97M-V": 21.3}]}]}